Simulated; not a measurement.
{"material": "amorphous Al₆₄Si₃₆ oxide", "nominal_atomic_percent": {"Al": 23.88, "O": 62.69, "Si": 13.43}, "how_its_cells_were_made": "The learned potential PET-MAD-S 1.6 cooled 6 melts of about 100 atoms (starting temperature 3500 to 4000 K) at 78 to 88 K/ps, with its pressure corrected to DFT's, to 45% of their starting temperature, and then to 300 K in a few ps. VASP, in r²SCAN+rVV10 without spin, then relaxed each glass's atoms and volume at 0 K. Springs kept the hot anions from pairing. So fast a quench leaves more disorder than a real glass has, and the composition may really crystallise or unmix.", "cell": "Number 5 of 6. One cell's values scatter about the glass's.", "atoms_in_the_cell": {"Al": 24, "O": 62, "Si": 13}, "structure": {"method": "A learned potential's quench, last relaxed in r²SCAN+rVV10 by our DFT code.", "cubic_cell_side_angstrom": 10.522, "positions_angstrom": {"Al": [[5.93, 9.32, 0.61], [6.06, 6.83, 8.81], [3.52, 4.46, 9.49], [8.24, 5.96, 4.95], [1.68, 10.06, 10.18], [4.46, 1.35, 10.16], [2.32, 5.84, 2.1], [9.18, 9.48, 9.84], [5.74, 7.5, 6.28], [0.98, 7.06, 9.07], [9.04, 6.52, 10.1], [10.21, 1.67, 0.55], [8.75, 7.74, 7.26], [7.47, 1.23, 0.18], [5.53, 2.55, 2.27], [2.36, 2.71, 0.72], [7.04, 1.03, 4.76], [8.38, 3.02, 2.65], [5.02, 9.98, 8.26], [4.79, 3.51, 6.49], [8.93, 8.83, 3.95], [3.39, 5.84, 7.22], [8.91, 10.39, 6.67], [0.77, 3.37, 2.92]], "O": [[9.23, 6.89, 3.76], [1.97, 4.19, 1.77], [7.5, 6.99, 6.17], [4.04, 3.07, 0.11], [6.45, 3.29, 7.11], [7.62, 9.92, 0.15], [9.93, 9.1, 2.51], [2.54, 6.01, 3.77], [5.23, 6.2, 7.37], [8.62, 0.29, 4.36], [5.16, 9.13, 2.15], [9.94, 3.01, 10.04], [3.19, 10.46, 4.74], [7.32, 8.69, 3.46], [2.66, 1.01, 10.35], [7.07, 5.12, 4.06], [9.96, 1.22, 6.3], [5.94, 8.59, 7.74], [7.87, 6.78, 8.8], [5.74, 7.71, 10.38], [8.6, 6.41, 1.22], [10.4, 6.81, 7.5], [10.05, 7.96, 9.96], [3.17, 7.58, 6.8], [9.84, 4.52, 2.54], [5.08, 5.49, 9.91], [4.16, 1.57, 2.85], [1.72, 9.05, 1.04], [6.96, 2.22, 3.51], [5.89, 1.48, 0.82], [7.28, 0.83, 6.57], [5.33, 1.27, 8.39], [8.66, 1.73, 1.37], [9.54, 5.09, 5.66], [10.46, 0.16, 10.18], [8.82, 9.39, 8.12], [0.96, 2.02, 1.67], [5.15, 7.98, 4.74], [4.72, 2.05, 5.48], [7.76, 1.71, 9.05], [3.99, 4.8, 5.54], [0.75, 0.44, 4.14], [3.4, 6.61, 1.02], [0.02, 5.59, 9.86], [2.48, 6.03, 8.84], [1.35, 9.38, 6.2], [7.13, 3.93, 1.75], [1.76, 3.5, 4.37], [1.71, 5.42, 6.17], [5.67, 10.5, 4.34], [4.88, 4.1, 2.81], [0.67, 6.8, 2.01], [9.16, 8.84, 5.76], [5.88, 6.34, 1.97], [0.15, 4.12, 7.76], [9.78, 2.53, 3.78], [3.79, 4.05, 7.83], [1.87, 3.65, 9.76], [3.5, 10.12, 7.51], [1.72, 8.77, 8.79], [4.81, 10.06, 10.01], [1.69, 8.6, 3.66]], "Si": [[9.98, 1.21, 4.69], [4.95, 6.51, 0.68], [5.77, 8.93, 3.62], [6.23, 4.94, 2.7], [0.87, 8.52, 2.26], [6.76, 1.89, 7.8], [0.36, 4.05, 9.34], [9.67, 6.14, 2.37], [1.74, 9.82, 4.7], [2.48, 8.92, 7.29], [0.16, 5.34, 6.71], [4.28, 1.01, 4.33], [2.53, 4.83, 4.81]]}}, "density": {"method": "The volume that VASP's r²SCAN+rVV10 gave after the learned potential's quench.", "known_error": "It was 4% from the measured density (root mean square) in 45 oxide glasses and dense films.", "g_per_cm3": 2.86}, "thermal_conductivity": {"method": "Calculated by the harmonic theory of Allen and Feldman, in r²SCAN+rVV10 without spin, by our plane-wave PAW DFT code. That relaxed the cell's atoms again at its volume, to 0.003 eV/Å, and found its force constants by perturbation theory, at 500 eV and Γ. They were interpolated to 4×4×4 wavevectors, with the long-ranged forces of the Born charges. A mode's diffusivity sums its couplings to the others by the heat flux, and we gave that sum's delta function a Gaussian's standard deviation of 1.6 meV, which is four spacings of the lower half of the modes. The modes have Bose–Einstein statistics, and the structure is frozen at every temperature. Anharmonicity, the long free paths of sound waves, any electrons' heat and a film's interfaces are left out.", "known_error": "It usually reads low, and it failed its check on films. For about 55 bulk oxide glasses at room temperature, it gave a median 0.8 of the measured value, and 0.65 to 1.1 for eight in ten. About a quarter of those were measured as diffusivities, which we multiplied by our own heat capacities. For 19 oxide and nitride films the median was 0.8 too, but that range was 0.5 to 1.6, and it predicted the changes between one laboratory's films no better than assuming none. In–Zn and In–Ga–Zn oxides read 0.45 to 0.75, and no oxide of Hf or Zr could be checked. Other temperatures are nearly unchecked, and the cold values can be much lower still, as Si₃N₄'s was at 100 K.", "at_300_k_w_per_m_k": 1.19, "along_x_y_and_z_at_300_k_w_per_m_k": [1.17, 1.16, 1.25], "by_temperature_w_per_m_k": {"100 K": 0.501, "150 K": 0.76, "200 K": 0.95, "250 K": 1.09, "300 K": 1.19, "400 K": 1.32, "500 K": 1.4, "600 K": 1.45}}, "dielectric_response": {"method": "Perturbation theory in r²SCAN+rVV10 by our DFT code, on a shifted 2×2×2 mesh, with the ions' part from the harmonic modes at Γ. One soft mode can dominate that part in a cell.", "known_error": "These weren't themselves checked against measurements. In 356 oxide cells both constants were a median 2% above those of a method in VASP, whose static constant erred by about 25% against measured oxides. That one was 1.6 to 1.8 times too high for five of nine films with much La or Zr, and only 0.4 to 0.6 of the four highest measured constants, those of Nb₂O₅, SrTa₂O₆, LaLuO₃ and a bismuth borate.", "electronic_dielectric_constant": 2.59, "static_dielectric_constant": 6.83, "mean_born_charges_e": {"Al": 2.76, "O": -1.72, "Si": 3.13}}, "run_times": ["r²SCAN+rVV10 relaxation, perturbation theory with a field and Allen–Feldman sums in our DFT code (99 atoms): 339 s on 16 vCPUs (AMD EPYC)."]}